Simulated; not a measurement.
{"formula": "In3(BF4)F2", "space_group": "Cmcm", "property": "refractive index and optical absorption", "method": {"name": "r²SCAN+rVV10 by independent particles, moved to HSE06's gap, without excitons, local fields, phonons or spin–orbit coupling", "program": "dft", "known_error": "In our tests on 54 crystals with direct gaps over 1.2 eV, it missed the refractive index measured below the gap by 3% on average, while Abbe numbers were about a quarter too high, and absorption near the edge was often only half the measured."}, "notes": ["Local fields would lower the index and the absorption most for light polarised perpendicular to its layers. In our tests on four layered semiconductors, that index less the one within the layers was 0.2 to 0.6 too high, so a large birefringence may be half the real one, and a small one many times too small or of the wrong sign.", "The onsets share the error of HSE06's gap. In our tests on 31 oxides and halides of Zn, Cd, Ga, In, Ge, Sn or Sb, HSE06's gap was nearly always narrower than the measured one, by 0.55 eV on average.", "Coordinates of k are in the reciprocal axes of the conventional cell.", "The remaining notes are on the crystal's structure and ground state.", "The gap of a halide in r²SCAN+rVV10 is typically 25 to 35% too narrow, by our tests."], "values": {"refractive_index_at_long_wavelengths": 1.96, "electronic_permittivity": 3.85, "refractive_index_at_589_nm": 2.12, "refractive_index_at_589_nm_by_polarisation": {"along a": 2.14, "along b": 1.87, "along c": 2.32}, "birefringence_at_long_wavelengths": 0.287, "birefringence_at_589_nm": 0.445, "abbe_number": 7.0, "onset_of_direct_absorption_at_1_per_μm_eV": 3.08, "onset_above_band_gap_eV": 0.51, "onset_of_direct_absorption_at_10_per_μm_eV": 3.3, "direct_absorption_at_589_nm_per_μm": 0, "efficiency_of_an_ideal_solar_cell_0.5_μm_thick_by_direct_absorption_percent": 3.0}, "structure": {"cell": {"a": 8.634, "b": 15.409, "c": 5.598}, "sites": [["In", "4c", 0, 0.0933, 0.25], ["In", "8g", 0.2529, 0.8801, 0.25], ["B", "4c", 0, 0.6374, 0.25], ["F", "8e", 0.1577, 0, 0], ["F", "8f", 0, 0.4159, 0.5444], ["F", "8g", 0.1334, 0.688, 0.25]], "relaxed_in": "r²SCAN+rVV10", "starting_structure": "a calculated one from the Alexandria database"}, "ground_state": {"method": "r²SCAN+rVV10", "program": "dft", "energy_above_hull_meV_per_atom": 74, "magnetic_order": "none"}, "notes_on_the_results": {"notes": ["Every transition is moved up by 0.47 eV, which makes the least direct gap 3.04 eV, as in HSE06. The band gap in HSE06 is 2.57 eV, and without phonons nothing is absorbed between the two.", "The transition across r²SCAN+rVV10's least direct gap, at a point near k = (0, 0, 0.22), is weak: its Kane energy 2|p|²/m is 0.09 eV, as a mean over polarisations (0.00 along a, 0.26 along b and 0.00 along c). The first transition at that point whose mean Kane energy is 1 eV or more lies 0.39 eV higher.", "Some polarisation reaches 1 per μm at 3.07 eV, and at 3.35 eV all of them do, a spread of 0.28 eV. By axis, it is first reached at 3.35 eV along a, 3.07 eV along b and 3.07 eV along c.", "Up to 10 eV, the mean ε₂, smoothed by 0.1 eV, has peaks of 5.4 at 3.5 eV, 6.2 at 4.7 eV and 1.7 at 8.4 eV.", "Sunlight (AM1.5G) offers 5.4 mA/cm² above the band gap of 2.57 eV, of which a film 500 nm thick on a mirror, with no reflection at its front, absorbs 1.5 by direct transitions. With only the radiative loss of a perfect absorber with that gap, a film's efficiency would be 3.0%. With so indirect a gap a real film also absorbs with a phonon's help, as silicon does, and could be far more efficient."]}, "run_times": {"this_property": ["HSE06 single point with band energies (20 atoms, 32 k-points, bands at 4 k-points): 23 s on 16 vCPUs (AMD EPYC).", "r²SCAN+rVV10 single point with independent-particle optics (20 atoms, 48 k-points, 24-point k-mesh for the optics, 157 bands, k·p interpolation between the k-points): 85 s on 4 vCPUs (AMD EPYC).", "r²SCAN+rVV10 single point with independent-particle optics (20 atoms, 48 k-points, 1 k-point for the optics, 36 empty bands): 45 s on 4 vCPUs (AMD EPYC).", "Together these used 15 vCPU-minutes."]}}